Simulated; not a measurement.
{"formula": "V2O3(SeO4)2", "space_group": "C2/c", "property": "dielectric response", "method": {"name": "r²SCAN perturbation theory, at 0 K", "program": "dft", "known_error": "In our tests against measurements, in r²SCAN, electronic permittivities under 5, in transition metals' compounds, were typically 10% off (4 crystals), and static ones under 20 were 4% off (85, mostly measured at room temperature)."}, "notes": ["The indices and the reflectance, at normal incidence, hold well below the gap and above the vibrations, and the polarisability is by Clausius and Mossotti's relation. A single permittivity is a mean over directions, and the single index and the reflectance follow from the mean electronic permittivity. The principal indices are listed lowest first, and the birefringence is their spread.", "Tensors have x along a and y in the plane of a and b, and a Born tensor is that of the atom at its site's listed position, with a row for each direction of the field. An element's sites are numbered in the structure's order.", "The listed frequencies are harmonic, at Γ and transverse, with each degenerate set given once. Stability away from Γ wasn't calculated.", "The remaining notes are on the crystal's structure and ground state.", "In our tests on thirteen oxides of pentavalent V, the gap in r²SCAN was from 13% narrower than the measured one to 30% wider, and more often wider."], "caution": "Some of these results are doubtful; see the notes after them.", "values": {"static_permittivity": 12.8, "electronic_permittivity": 4.1, "ionic_permittivity": 8.69, "refractive_index": 2.02, "principal_refractive_indices": [1.905, 1.952, 2.202], "birefringence": 0.297, "reflectance_below_the_gap": 0.115, "electronic_polarisability_Å3_per_formula_unit": 23.7, "static_permittivity_tensor": [[17.7, 0, 1.0], [0, 7.56, 0], [1.0, 0, 13.1]], "electronic_permittivity_tensor": [[4.81, 0, 0.19], [0, 3.63, 0], [0.19, 0, 3.85]], "born_charges_e": [{"site": "V", "mean": 5.42, "tensor": [[7.26, -0.61, -0.39], [0.09, 4.21, 0.77], [1.41, 1.36, 4.78]]}, {"site": "Se", "mean": 4.37, "tensor": [[4.55, 0.4, 1.24], [0.05, 4.19, 0.75], [-0.95, -0.52, 4.37]]}, {"site": "O1", "mean": -2.99, "tensor": [[-7.03, 0, -1.24], [0, -0.75, 0], [-1.96, 0, -1.21]]}, {"site": "O2", "mean": -1.56, "tensor": [[-1.26, -0.48, 0.02], [-0.57, -2.13, 0.63], [0.2, 0.46, -1.3]]}, {"site": "O3", "mean": -1.95, "tensor": [[-1.49, -1.22, 0.71], [-0.66, -2.48, 1.19], [0.53, 1.3, -1.88]]}, {"site": "O4", "mean": -1.89, "tensor": [[-1.1, -0.01, 0.08], [0.18, -1.48, -0.99], [0.65, -1.19, -3.09]]}, {"site": "O5", "mean": -0.86, "tensor": [[-0.48, -0.31, -0.16], [-0.06, -1.02, -0.54], [-0.21, -0.52, -1.09]]}, {"site": "O6", "mean": -2.02, "tensor": [[-3.96, -0.28, -0.88], [-0.47, -0.93, -0.28], [-0.65, -0.1, -1.18]]}], "infrared_active_frequencies_cm-1": [102, 113, 120, 140, 143, 154, 170, 179, 197, 211, 219, 233, 240, 256, 282, 301, 316, 318, 339, 358, 360, 373, 385, 387, 399, 402, 467, 491, 497, 509, 513, 677, 761, 765, 826, 829, 873, 909, 925, 935, 1084, 1089], "permittivity_that_each_adds": [0.2, 0.16, 0.03, 0.06, 0.06, 0.19, 0.02, 0.7, 0.01, 0.85, 0.0, 0.46, 1.33, 0.05, 0.63, 0.0, 0.37, 0.47, 0.0, 0.07, 0.59, 0.06, 0.1, 0.02, 0.04, 0.06, 0.08, 0.19, 0.21, 0.06, 0.0, 0.99, 0.25, 0.09, 0.08, 0.05, 0.01, 0.03, 0.06, 0.0, 0.02, 0.02], "other_optical_frequencies_cm-1": [65, 73, 88, 90, 101, 126, 140, 141, 155, 175, 186, 194, 198, 211, 223, 228, 265, 284, 289, 313, 331, 348, 355, 358, 383, 389, 405, 426, 434, 454, 484, 492, 507, 519, 682, 762, 773, 774, 832, 855, 896, 917, 954, 1088, 1096], "highest_polar_longitudinal_frequency_cm-1": 1100}, "structure": {"cell": {"a": 15.398, "b": 5.567, "c": 9.815, "beta": 111.54}, "sites": [["V", "8f", 0.1214, 0.0863, 0.2933], ["Se", "8f", 0.1467, 0.3647, 0.5995], ["O", "4e", 0, 0.1123, 0.25], ["O", "8f", 0.0909, 0.4059, 0.1254], ["O", "8f", 0.0956, 0.1095, 0.6181], ["O", "8f", 0.1474, 0.3634, 0.4306], ["O", "8f", 0.1514, 0.1157, 0.9113], ["O", "8f", 0.2445, 0.151, 0.2805]], "relaxed_in": "r²SCAN", "starting_structure": "a calculated one from the Materials Project"}, "ground_state": {"method": "r²SCAN", "program": "dft", "energy_above_hull_meV_per_atom": 28, "magnetic_order": "none"}, "notes_on_the_results": {"notes": ["The k-mesh may be coarse for the vibrations. It wasn't refined further, since a small error in their forces would change the static permittivity by under 4%.", "Of the 8.69 that the ions add to the mean permittivity, 1.33 comes from the vibration at 240 cm⁻¹ (kinetic energy 64% O, 20% V and 16% Se), 0.99 from that at 677 cm⁻¹ (90% O) and 0.85 from that at 211 cm⁻¹ (74% O and 25% V). The lowest vibration that adds 0.1 or more is at 102 cm⁻¹ (64% O and 35% Se), and adds 0.20. The polar vibrations' mean frequency, weighted by what each adds and taken over inverse squares, is 240 cm⁻¹.", "The lowest optical vibration's kinetic energy is 50% O, 33% Se and 17% V, and the highest one's 77% O and 23% V.", "The structure's symmetry forbids piezoelectricity."]}, "run_times": {"this_property": ["r²SCAN DFPT Γ-point phonons, permittivity and Born charges with their ground state (30 atoms, 36 k-points, further k-points of its own for the field's response): 6 s on one H100 GPU."]}}